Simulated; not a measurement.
{"formula": "C34H28O16", "space_group": "P-1", "property": "band gap", "method": {"name": "HSE06, without phonons or spin–orbit coupling, but for the values that name the coupling", "program": "dft", "known_error": ""}, "notes": ["Coordinates of k are in the reciprocal axes of the conventional cell."], "structure": {"cell": {"a": 5.693, "b": 11.862, "c": 11.99, "alpha": 115.08, "beta": 96.82, "gamma": 96.09}, "sites": [["C", "2i", 0.0136, 0.0182, 0.2919], ["C", "2i", 0.0165, 0.7007, 0.7832], ["C", "2i", 0.0514, 0.1087, 0.2361], ["C", "2i", 0.0552, 0.7857, 0.7282], ["C", "2i", 0.1334, 0.2785, 0.1312], ["C", "2i", 0.1518, 0.5931, 0.7522], ["C", "2i", 0.1767, 0.3667, 0.0736], ["C", "2i", 0.2043, 0.0823, 0.1451], ["C", "2i", 0.2235, 0.7619, 0.6375], ["C", "2i", 0.2527, 0.1715, 0.0943], ["C", "2i", 0.2694, 0.12, 0.678], ["C", "2i", 0.2897, 0.4362, 0.591], ["C", "2i", 0.3045, 0.5792, 0.116], ["C", "2i", 0.2996, 0.7765, 0.4555], ["C", "2i", 0.3091, 0.9747, 0.1056], ["C", "2i", 0.4164, 0.1521, 0.0137], ["C", "2i", 0.471, 0.954, 0.0226], ["H", "2i", 0.1914, 0.2042, 0.725], ["H", "2i", 0.2005, 0.0748, 0.5775], ["H", "2i", 0.2309, 0.5454, 0.0174], ["H", "2i", 0.2673, 0.3644, 0.6249], ["H", "2i", 0.2359, 0.6637, 0.1718], ["H", "2i", 0.2557, 0.3928, 0.4895], ["H", "2i", 0.2243, 0.821, 0.4], ["H", "2i", 0.2713, 0.906, 0.1413], ["H", "2i", 0.3031, 0.6771, 0.397], ["H", "2i", 0.4696, 0.4925, 0.6289], ["H", "2i", 0.4641, 0.1426, 0.6964], ["H", "2i", 0.4584, 0.2193, 0.9771], ["H", "2i", 0.4792, 0.8267, 0.5067], ["H", "2i", 0.5001, 0.5959, 0.1307], ["O", "2i", 0.1159, 0.5187, 0.6296], ["O", "2i", 0.1398, 0.786, 0.5424], ["O", "2i", 0.1753, 0.9929, 0.3481], ["O", "2i", 0.1674, 0.3312, 0.962], ["O", "2i", 0.216, 0.0333, 0.7305], ["O", "2i", 0.2304, 0.4869, 0.1594], ["O", "2i", 0.2811, 0.5777, 0.8305], ["O", "2i", 0.4119, 0.7258, 0.6486]], "relaxed_in": "r²SCAN+rVV10", "starting_structure": "a measured one from the Crystallography Open Database"}, "values": {"band_gap_eV": 1.63, "gap_type": "direct", "valence_top_at": "zone-boundary point k = (0.5, 0, 0)", "conduction_bottom_at": "zone-boundary point k = (0.5, 0, 0)", "least_direct_gap_eV": 1.63, "band_gap_with_spin_orbit_eV": 1.63}, "ground_state": {"method": "r²SCAN+rVV10", "program": "dft", "energy_above_hull_meV_per_atom": 240, "band_gap_eV": 1.15, "magnetic_order": "none"}, "notes_on_the_results": {"notes": ["The valence bands are as high at the zone-boundary point k = (0.5, 0, −0.5), to within 0.01 eV.", "Spin–orbit coupling doesn't change the gap in r²SCAN on this structure, and so is taken not to change HSE06's.", "The remaining notes are on the crystal's structure and ground state.", "Its volume ends 7% smaller than in the measured structure from which it began. The calculation leaves out thermal and zero-point expansion."]}, "run_times": {"this_property": ["HSE06 single point with band energies (78 atoms, 12 k-points, bands at 4 k-points): 47 s on 32 vCPUs (Intel Xeon).", "r²SCAN single point, 2 runs (78 atoms): 13 s (16 k-points) and 19 s (63 k-points) on 16 vCPUs.", "r²SCAN single point with band energies, 2 runs (78 atoms, 16 k-points): 42 s (bands at 22 k-points) and 59 s (bands at 82 k-points) on 16 vCPUs (Intel Xeon).", "r²SCAN+SOC single point with band energies (78 atoms, 16 k-points, with a search for the band edges over many further k-points): 43 s on 16 vCPUs (AMD EPYC).", "Together these used 72 vCPU-minutes.", "Of these, the runs added for a study of the band edges with spin–orbit coupling (methods run: r²SCAN, r²SCAN+SOC) used 47 vCPU-minutes.", "A calculation may also rest on runs that weren't added for it."]}}